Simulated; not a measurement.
{"formula": "Zr2As5", "space_group": "Cmcm", "property": "relaxed structure and formation energy", "method": {"name": "r²SCAN+rVV10", "program": "dft", "known_error": "On layered crystals in our tests, it missed measured formation enthalpies by 0.08 eV per atom and volumes by 1.9% on average. Its competing phases and elements may have used any of our builds. Put on one zero, their energies agreed within 0.13 meV per atom in nine of ten, but about one magnetic run in fifty ended in another state."}, "notes": ["A learned potential took the relaxation's first steps, and DFT finished it. No distortion of lower symmetry was looked for, except any that an order of spins or orbitals brings, so the crystal may be unstable against one.", "The hull is built from a list of measured and predicted phases of these elements, in the same method. Most of those were relaxed by a learned potential and then loosely by DFT, which in a few left the potential's cell as it was.", "In our tests the cohesive energies of 22 transition metals missed by 0.4 eV per atom on average, and a compound carries its elements' errors in proportion.", "The states at the Fermi level are averaged over about 0.1 eV.", "A label such as Zr1 counts that element's sites, in the structure's order.", "Our list of phases has no other structure of this formula, so none was compared."], "values": {"formation_energy_eV_per_atom": -0.759, "energy_above_hull_meV_per_atom": 92, "cohesive_energy_eV_per_atom": 4.65, "band_gap_eV": 0.0, "states_at_fermi_level_per_eV_per_atom": 0.36, "unenhanced_sommerfeld_coefficient_mJ_per_K2_per_mol_of_atoms": 0.85, "density_g_per_cm3": 6.69, "volume_Å3_per_atom": 19.74, "magnetic_order": "none", "dimensions_of_bonding": 2, "is_polar": false, "nearest_neighbours_Å": {"As–As": 2.62, "Zr–As": 2.78}, "neighbours": {"Zr1 and Zr2": "9 As at 2.78 to 2.96 Å", "As1 and As2": "5 Zr at 2.78 to 2.87 Å", "As3 and As5": "4 As at 2.62 Å and 2 Zr at 2.90 to 2.96 Å", "As4": "4 As at 2.62 Å and 4 Zr at 2.88 Å"}, "shortest_distances_of_other_pairs_Å": {"Zr–Zr": 3.71}, "lowest_mixture_of_other_formulas": [{"formula": "ZrAs2", "space_group": "Pnma", "share_of_atoms": 0.857, "formation_energy_eV_per_atom": -0.993, "structure_is_from": "the Materials Project"}, {"formula": "As", "share_of_atoms": 0.143}], "energy_above_that_mixture_meV_per_atom": 92}, "structure": {"cell": {"a": 3.706, "b": 40.205, "c": 3.71}, "sites": [["Zr", "4c", 0, 0.1007, 0.25], ["Zr", "4c", 0, 0.3048, 0.25], ["As", "4c", 0, 0.172, 0.25], ["As", "4c", 0, 0.3762, 0.25], ["As", "4c", 0, 0.5451, 0.25], ["As", "4c", 0, 0.75, 0.25], ["As", "4c", 0, 0.9569, 0.25]], "relaxed_in": "r²SCAN+rVV10", "before_relaxation": {"source": "a calculated one from the Open Quantum Materials Database", "space_group": "Cmcm", "cell": {"a": 3.732, "b": 40.49, "c": 3.737}, "sites": [["Zr", "4c", 0, 0.1003, 0.25], ["Zr", "4c", 0, 0.3046, 0.25], ["As", "4c", 0, 0.1713, 0.25], ["As", "4c", 0, 0.3762, 0.25], ["As", "4c", 0, 0.5442, 0.25], ["As", "4c", 0, 0.75, 0.25], ["As", "4c", 0, 0.9562, 0.25]]}}, "notes_on_the_results": {"notes": ["Through its 9 As, Zr1 shares faces with 4 Zr, edges with 4 Zr, and corners with 4 Zr. Through its 9 As, Zr2 shares faces with 4 Zr, edges with 8 Zr, and corners with 4 Zr.", "The strongest bonds, judged by their lengths, form layers, and the shortest contact between those is As–As at 3.93 Å.", "The formation energy is relative to ω-Zr (lower in r²SCAN+rVV10 than its usual form) and grey As.", "No moments survive from a start with parallel spins."]}, "run_times": {"relaxation_and_ground_state": ["The learned potential PET-MAD, first guess at the structure, which DFT may not use (14 atoms): 12 s on 4 vCPUs (AMD EPYC).", "r²SCAN+rVV10 single point, 2 runs (14 atoms): 18 s (160 k-points, light settings) and 44 s (72 k-points, spin-polarised) on 4 vCPUs (Intel Xeon).", "r²SCAN+rVV10 single point (14 atoms, 160 k-points, spin-polarised, light settings): 16 s on 16 vCPUs (Intel Xeon).", "r²SCAN+rVV10 relaxation, 2 runs (14 atoms): 38 s (180 k-points, 9 steps) and 58 s (585 k-points, 5 steps) on 16 vCPUs (Intel Xeon).", "r²SCAN+rVV10 single point with band energies (14 atoms, 180 k-points, bands at 194 k-points): 28 s on 16 vCPUs (Intel Xeon).", "Together these used 42 vCPU-minutes."]}}